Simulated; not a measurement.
{"formula": "Y4GeO8", "space_group": "Pnma", "property": "point defect", "of": {"defect": "Y vacancy", "site": ["Y", "4c", 0.2157, 0.25, 0.0289]}, "method": {"name": "r²SCAN supercell at one k-point, searched from several starting structures in PBEsol, corrected for its size, and set against HSE06's band edges", "program": "VASP 6.6.1, with our DFT code for the band edges and the permittivity, and pydefect 0.10.1 for the correction", "known_error": "This sort of defect wasn't checked systematically, but donors' levels deeper than 0.1 eV were 0.4 eV from measured ones on average, and anion vacancies' 0.6 eV, and localised holes were up to 0.8 eV too deep; formation energies were 0.5 eV off for Schottky and Frenkel pairs, nearly all in halides, and a like calculation of neutral oxygen vacancies was 0.8 eV off."}, "notes": ["The remaining notes are on the crystal's structure and ground state.", "The gap in r²SCAN is typically 20 to 30% too narrow, by our tests."], "caution": "Some of these results are doubtful; see the notes after them.", "structure": {"cell": {"a": 18.201, "b": 7.098, "c": 5.438}, "sites": [["Y", "4c", 0.0202, 0.25, 0.0251], ["Y", "4c", 0.2157, 0.25, 0.0289], ["Y", "8d", 0.0975, 0.0067, 0.531], ["Ge", "4c", 0.3205, 0.25, 0.491], ["O", "4c", 0.1215, 0.25, 0.2767], ["O", "4c", 0.1214, 0.25, 0.7764], ["O", "4c", 0.3356, 0.25, 0.8132], ["O", "4c", 0.4016, 0.25, 0.3114], ["O", "8d", 0.0095, 0.5258, 0.2575], ["O", "8d", 0.2261, 0.5557, 0.8645]], "relaxed_in": "r²SCAN", "starting_structure": "a guess, made by putting other elements into another crystal's structure, and relaxing or resizing it with learned potentials"}, "values": {"host_band_gap_eV": 5.0, "stable_charges": null, "transition_levels": [{"charges": "+1/0", "above_valence_band_eV": 0.6, "below_conduction_band_eV": 4.4}, {"charges": "0/-1", "above_valence_band_eV": null, "below_conduction_band_eV": null}, {"charges": "-1/-2", "above_valence_band_eV": null, "below_conduction_band_eV": null}, {"charges": "-2/-3", "above_valence_band_eV": 1.82, "below_conduction_band_eV": 3.18, "kind": "hole localised at the defect"}], "formation_energy_with_fermi_level_at_valence_band_top_eV": {"+1": 5.28, "0": 5.88, "-1": null, "-2": 8.15, "-3": 9.97}, "formation_energy_with_fermi_level_in_mid_gap_eV": 2.47, "growth_for_these_energies": {"favours_the_defect": "most", "chemical_potentials_from_elements_at_0_K_eV": {"Y": -8.04}, "in_equilibrium_with": ["O₂ gas at 1000 K and 1 bar", "solid Y₂GeO₅ from the Materials Project"]}, "opposite_growth": {"chemical_potentials_from_elements_at_0_K_eV": {"Y": -5.12}, "in_equilibrium_with": ["elemental Ge", "solid Y₂O₃ from the Materials Project"], "adds_to_formation_energy_eV": 2.92}, "unpaired_electrons": {"+1": 0, "0": 1, "-1": 0, "-2": 1, "-3": 0}, "capture_of_a_carrier": {"charge_before": -2, "captures": "electron", "zero_phonon_line_eV": 3.18, "relaxation_energy_eV": 1.2, "mean_phonon_energy_meV": 54, "huang_rhys_factor": 22.3, "classical_barrier_to_nonradiative_capture_eV": 0.82, "emission_peak_if_radiative_eV": 1.98, "emission_width_at_300_K_eV": 0.68}}, "ground_state": {"method": "r²SCAN", "program": "our DFT code", "energy_above_hull_meV_per_atom": 0, "magnetic_order": "none"}, "notes_on_the_results": {"notes": ["Charges from +1 to −3 were calculated, in a supercell of 104 atoms whose images lie 8.9 Å apart. There, at one mean-value k-point, away from Γ, VASP relaxed 47 defect structures with PBEsol, and then, with r²SCAN, the best at each charge that the defect held. A relaxation stops, often at its first step in the second functional, once it is predicted to gain under 4 meV more in the first or 8 meV in the second, and that gain is counted. One that runs out of steps may have up to 50 meV left. The size correction (after Kumagai and Oba) uses a static permittivity of 11.3 to 15.3 by axis. Of three sites it is on the one that is lowest at a charge of −3, by 0.10 and 1.28 eV in PBEsol. Its other charges were started only there, and on another site its levels may differ.", "Aligned by the mean electrostatic potential, HSE06's valence-band top lies 0.72 eV below r²SCAN's, and its conduction-band bottom 0.29 eV above r²SCAN's, whose gap is 3.99 eV with the supercell's settings. Unless it is said below, a deep level stays put while those edges move, so its depth changes by that edge's shift.", "The charges' crossing (0/−3) lies 1.36 eV above the valence-band top. At the level (−2/−3) the hole is localised on a single O (one with 3 Y neighbours). Its energy is taken from the orbital that it empties, in the distorted cell with that orbital filled, since r²SCAN would spread it out, and moves with the valence-band top from r²SCAN to HSE06.", "At a charge of −3, its 7 nearest O (at first 2.18 to 2.52 Å away) move about 0.2 Å outwards. At a charge of 0, with one unpaired electron and 83% of the atoms' spin on two O, one O atom nearby moves 1.2 Å towards the site, and then has 1 O at 1.36 Å. At a charge of +1, one O atom nearby moves 2.3 Å towards the site, and then has 1 Ge at 1.70 Å and 1 Y at 2.29 Å, while 2 other O atoms move 1.6 to 2.0 Å, and 3 atoms have between them formed 2 O–O bonds of 1.44 to 1.48 Å. At a charge of −2 the defect has the localised hole. 70% of its orbital is on one O. The O's 3 bonds to Y, of 2.09 to 2.14 Å, lengthen by between 0.08 and 0.15 Å.", "At a charge of −1 it or the atoms near it can rearrange, but the best such structure that was found misses being stable by 0.17 eV where it comes nearest: its 7 nearest O (at first 2.18 to 2.52 Å away) move by up to 0.3 Å outwards and 0.4 Å inwards, and two O have formed a bond of 1.52 Å.", "At a charge of −2 the defect can capture an electron from the conduction-band bottom, which frees 3.18 eV. The atoms then move, by 2.5 amu^½ Å in mass-weighted distance, and give 1.20 eV to phonons, so the emission peaks at 1.98 eV. Of that relaxation, 0.27 eV is the correction for the cell's size, mostly for the ions' polarisation beyond it. The motion and its forces are only those within the cell. By the forces that set off that motion, the phonons' mean energy is 54 meV, and so the Huang–Rhys factor is 22. That makes the band 0.60 eV wide at half its height in the cold, and 0.68 eV at 300 K. The two states' parabolas cross 0.82 eV up, which is the classical barrier to capture without light. Any error in HSE06's gap passes into these energies. Stiff modes rule the phonons' mean energy, so the Huang–Rhys factor is a lower bound. The electron is taken from its band's edge, though by this method it first traps itself in this crystal, by 0.99 eV, which would lower the zero-phonon line by as much. In our tests in GaN, this method's emission peaks were 0.15 to 0.9 eV too low.", "At a charge of +1 and 0 at least one starting structure didn't settle, or rearranged the whole cell, and is left out. At a charge of −1 or above, the vacancy's holes can bond the anions around it in many ways. So further starting structures brought those anions together, or moved one towards the empty site. The most promising new structures, if any, were also relaxed in r²SCAN, and count where it finds them clearly lower. A still lower one isn't ruled out.", "The closed shell at a charge of −1 came out unstable beside a stable open one, from whose structure it wasn't started. So a lower form or spin of it may have been missed, and its energy and levels aren't settled. With the Fermi level at the valence-band top, Ge on Y's site and a distant vacancy of Ge together cost 2.4 eV less, so there this vacancy may turn into such a pair. By this method a hole also traps itself in the perfect crystal, by 0.85 eV, so no more than the rest of its depth binds it to the defect.", "These numbers aren't settled, and are only for information. The charges that came out stable are +1, 0, −2 and −3. With the Fermi level at the valence-band top, the formation energy came out at 7.18 eV at a charge of −1. Counted from the valence-band top, the runs put the level (0/−2) at 1.13 eV.", "O₂ is taken as no richer than at 1000 K and 1 bar, and all else is at 0 K. With the Fermi level less than 1.68 eV below the conduction-band bottom its energy is below zero, so it would form until it had pushed the Fermi level back.", "The level (+1/0) lies inside r²SCAN's own valence band, and would leave the gap if it moved with that edge to HSE06's. By this method, the last hole at a charge of +1 is bound hardly more deeply, if at all, than one that traps itself in the perfect crystal, which gains 0.85 eV with its self-interaction avoided. So it may belong or pass to the host, and that charge may not be stable. Only the nearest neighbours are listed, so longer bonds may be left out. HSE06 often makes so wide a gap too narrow, by a few tenths of an eV or, in the widest, by over 2 eV, so levels may lie further from one edge or both than is given, and one just inside the true gap may be missed. The edges' error also passes into the formation energies of charged states, and of those with a shallow or localised carrier."]}, "run_times": {"this_property": ["Our DFT code, r²SCAN single point (52 atoms, 16 k-points): 28 s on 4 vCPUs (Intel Xeon).", "Our DFT code, HSE06 single point with band energies (52 atoms, 12 k-points, bands at 1 k-point): 2.0 min on 32 vCPUs (AMD EPYC).", "Our DFT code, r²SCAN single point with band energies (52 atoms, 24 k-points, bands at 4 k-points): 14 s on 16 vCPUs (AMD EPYC).", "Our DFT code, r²SCAN DFPT Γ-point phonons, permittivity and Born charges with their ground state (52 atoms, 16 k-points, further k-points of its own for the field's response): 5.3 min on 16 vCPUs (Intel Xeon).", "pydefect, finite-size charge corrections, 57 runs: 2 to 6 s each on 4 vCPUs, summing to 2.8 min.", "Its runs, timed or not, include those on the perfect crystal, and any on an element, but not those behind its hull of competing phases."]}}